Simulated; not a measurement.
{"formula": "Zn3Se2S", "space_group": "Cc", "property": "Bader charges", "method": {"name": "r²SCAN, with Bader's analysis of the density", "program": "our DFT code", "known_error": "In our tests on over 100 crystals, our DFT code's and VASP's mean charges of an element differed by 0.01 e in the median, and by about 0.3 e at most, in perchlorates, where our DFT code's match a calculation with all the electrons."}, "notes": ["A Bader charge is not an oxidation state: in a salt it's usually smaller, and in an alloy it also counts how the atoms share the space.", "Our own script averages the atoms' charges, and gives any maximum of the density on a bond between two like atoms of a non-metal or metalloid to those atoms.", "The remaining notes are on the crystal's structure and ground state.", "The gap in r²SCAN is typically 20 to 30% too narrow, by our tests."], "structure": {"cell": {"a": 6.825, "b": 11.823, "c": 6.822, "beta": 109.44}, "sites": [["Zn", "4a", 0, 0.0775, 0], ["Zn", "4a", 0.0034, 0.2432, 0.513], ["Zn", "4a", 0.0186, 0.4165, 0.0135], ["Se", "4a", 0.3817, 0.084, 0.1335], ["Se", "4a", 0.3826, 0.2521, 0.6334], ["S", "4a", 0.3823, 0.4187, 0.1342]], "relaxed_in": "r²SCAN", "starting_structure": "a calculated one from the Alexandria database"}, "values": {"mean_charges_e": {"Zn": 0.88, "Se": -0.84, "S": -0.96}, "mean_basin_volumes_Å3": {"Zn": 14.1, "Se": 30.3, "S": 26.8}}, "ground_state": {"method": "r²SCAN", "program": "our DFT code", "energy_above_hull_meV_per_atom": 5, "magnetic_order": "none"}, "run_times": {"this_property": ["Our DFT code, r²SCAN single point with Bader charges (12 atoms, 180 k-points): 48 s on 4 vCPUs (AMD EPYC)."]}}